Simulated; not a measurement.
{"formula": "BaBi3Fe3TiO12", "space_group": "R3", "property": "refractive index and optical absorption", "method": {"name": "r²SCAN+U by independent particles, moved to HSE06's gap, without excitons, local fields, phonons or spin–orbit coupling", "program": "dft", "known_error": "We have no test on magnets, and in our tests on 54 other crystals with direct gaps over 1.2 eV, it missed the refractive index measured below the gap by 3% on average."}, "notes": ["In a magnet one shift for all transitions is crude, and those within an ion's own shell, which colour many such crystals, are missing. If p, d or f levels of Bi form a band edge, spin–orbit coupling mixes them, which can brighten a weak or forbidden transition, though not one that parity forbids.", "The onsets share the error of HSE06's gap. In our tests on 44 magnetic insulators of 3d metals, HSE06 missed the measured gap, mostly an edge of absorption, by 0.7 eV on average, and was usually too wide.", "The remaining notes are on the crystal's structure and ground state.", "In our tests on oxides, the gap in r²SCAN with a U missed measured ones by 0.5 eV on average, and was about as often too wide as too narrow.", "r²SCAN+U can choose the wrong magnetic order, or give one to a crystal that really has none."], "values": {"refractive_index_at_long_wavelengths": 2.37, "electronic_permittivity": 5.61, "refractive_index_at_589_nm": 2.48, "refractive_index_at_589_nm_by_polarisation": {"across c": 2.51, "along c": 2.41}, "birefringence_at_long_wavelengths": 0.083, "birefringence_at_589_nm": 0.105, "abbe_number": 17, "onset_of_direct_absorption_at_1_per_μm_eV": 3.61, "onset_above_band_gap_eV": 0.07, "onset_of_direct_absorption_at_10_per_μm_eV": 3.83, "direct_absorption_at_589_nm_per_μm": 0, "efficiency_of_an_ideal_solar_cell_0.5_μm_thick_by_direct_absorption_percent": 0.8}, "structure": {"cell": {"a": 5.623, "c": 27.9}, "sites": [["Ba", "3a", 0, 0, 0.0004], ["Bi", "3a", 0, 0, 0.2341], ["Bi", "3a", 0, 0, 0.4846], ["Bi", "3a", 0, 0, 0.7337], ["Fe", "3a", 0, 0, 0.1264], ["Fe", "3a", 0, 0, 0.3748], ["Fe", "3a", 0, 0, 0.877], ["Ti", "3a", 0, 0, 0.6197], ["O", "9b", 0.0037, 0.4444, 0.2555], ["O", "9b", 0.1135, 0.7621, 0.8428], ["O", "9b", 0.1238, 0.3475, 0.0918], ["O", "9b", 0.1543, 0.7997, 0.3422]], "relaxed_in": "r²SCAN+U (U = 2.5 eV on Fe and 1.4 eV on Ti)", "starting_structure": "a calculated one from the Materials Project"}, "ground_state": {"method": "r²SCAN+U", "program": "dft", "energy_above_hull_meV_per_atom": 20, "magnetic_order": "antiferromagnetic"}, "notes_on_the_results": {"notes": ["Every transition is moved up by 0.93 eV, which makes the least direct gap 3.58 eV, as in HSE06. The band gap in HSE06 is 3.54 eV, and without phonons nothing is absorbed between the two. The calculated cell, of 40 atoms, is nearly 4 copies of a smaller one, whose bands it folds together, so the least direct gap here may be an indirect gap of that smaller cell.", "The transition across r²SCAN+U's least direct gap is weak: its Kane energy 2|p|²/m is 0.02 eV, as a mean over polarisations (0.03 across c and 0.00 along c). The first transition at that point whose mean Kane energy is 1 eV or more lies 1.43 eV higher.", "The polarisations' onsets lie close together: their spread, from where one reaches 1 per μm to where all do, is 0.08 eV.", "Up to 11 eV, the mean ε₂, smoothed by 0.1 eV, has peaks of 7.4 at 5.9 eV and 7.4 at 7.7 eV."]}, "run_times": {"this_property": ["HSE06 single point with band energies (40 atoms, 16 k-points, bands at 4 k-points, spin-polarised): 2.4 min on 32 vCPUs (AMD EPYC).", "r²SCAN+U single point with independent-particle optics (40 atoms, 98 k-points, 350 bands, k·p interpolation between the k-points, spin-polarised): 2.9 min on 16 vCPUs (AMD EPYC).", "r²SCAN+U single point with independent-particle optics (40 atoms, 98 k-points, 1 k-point for the optics, 111 empty bands, spin-polarised): 2.4 min on 16 vCPUs (AMD EPYC).", "Together these used 2.7 vCPU-hours."]}}